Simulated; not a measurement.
{"formula": "CsAgAlF6", "space_group": "Pnma", "property": "electronic permittivity and Born charges", "method": {"name": "HSE06 perturbation theory, with the ions held, on the structure from r²SCAN, in its magnetic order", "program": "dft", "known_error": "In our tests of HSE06 on 15 magnetic insulators, beside four in which it gave no value or didn't finish, the electronic permittivity was typically 6% from the measured one, and no crystal's mean error was much over 10%, except in two compounds of Eu, whose values were 20 and 51% too high, but no tested crystal had a moment on a 4d or 5d metal."}, "notes": ["The indices and the reflectance, at normal incidence, hold well below the gap and above the vibrations, and the polarisability is by Clausius and Mossotti's relation. A single permittivity is a mean over directions, and the single index and the reflectance follow from the mean electronic permittivity. The principal indices are listed lowest first, and the birefringence is their spread.", "Tensors have x along a and y in the plane of a and b, and a Born tensor is that of the atom at its site's listed position, with a row for each direction of the field. An element's sites are numbered in the structure's order.", "The remaining notes are on the crystal's structure and ground state.", "r²SCAN can choose the wrong magnetic order, or give one to a crystal that really has none."], "caution": "Some of these results are doubtful; see the notes after them.", "structure": {"cell": {"a": 7.346, "b": 7.231, "c": 10.349}, "sites": [["Cs", "4c", 0.0271, 0.25, 0.3701], ["Ag", "4c", 0.2062, 0.25, 0.7453], ["Al", "4a", 0, 0, 0], ["F", "4c", 0.0457, 0.25, 0.0034], ["F", "4c", 0.4526, 0.25, 0.8384], ["F", "8d", 0.1237, 0.516, 0.8501], ["F", "8d", 0.2083, 0.5376, 0.0872]], "relaxed_in": "r²SCAN", "starting_structure": "a measured one from the Crystallography Open Database"}, "values": {"electronic_permittivity": 2.46, "refractive_index": 1.57, "principal_refractive_indices": [1.505, 1.506, 1.686], "birefringence": 0.181, "reflectance_below_the_gap": 0.049, "electronic_polarisability_Å3_per_formula_unit": 10.7, "electronic_permittivity_tensor": [[2.84, 0, 0], [0, 2.27, 0], [0, 0, 2.26]], "born_charges_e": [{"site": "Cs", "mean": 1.34, "tensor": [[1.34, 0, 0.07], [0, 1.33, 0], [0.07, 0, 1.34]]}, {"site": "Ag", "mean": 2.44, "tensor": [[3.13, 0, 0.58], [0, 2.15, 0], [0, 0, 2.06]]}, {"site": "Al", "mean": 3.07, "tensor": [[3.06, -0.09, -0.09], [0, 2.95, -0.45], [0.11, -0.04, 3.19]]}, {"site": "F1", "mean": -1.13, "tensor": [[-0.82, 0, 0.05], [0, -1.66, 0], [0.02, 0, -0.9]]}, {"site": "F2", "mean": -1.22, "tensor": [[-2.35, 0, -0.08], [0, -0.51, 0], [-0.03, 0, -0.8]]}, {"site": "F3", "mean": -1.14, "tensor": [[-0.99, 0.04, 0.22], [0.09, -1.16, -0.23], [0.23, -0.12, -1.28]]}, {"site": "F4", "mean": -1.11, "tensor": [[-1.2, -0.12, -0.24], [-0.12, -0.97, -0.22], [-0.32, -0.2, -1.16]]}]}, "ground_state": {"method": "r²SCAN", "program": "dft", "energy_above_hull_meV_per_atom": 0, "magnetic_order": "antiferromagnetic"}, "notes_on_the_results": {"notes": ["Where the gap without exact exchange is narrow or closed, as it is here, HSE06's electronic permittivity can be far off.", "The structure's stability wasn't tested in HSE06. In r²SCAN a vibration at Γ is imaginary, at 43i cm⁻¹.", "The remaining notes are on the crystal's structure and ground state.", "Without a U, the gap in r²SCAN of a compound with moments on an open d shell can be several times too narrow."]}, "run_times": {"this_property": ["HSE06 single point (36 atoms, 3×3×3 k-mesh, spin-polarised): 6.5 min on 16 vCPUs (Intel Xeon).", "HSE06 DFPT permittivity and Born charges with their ground state (36 atoms, 3×3×3 k-mesh, further k-points of its own for the field's response, spin-polarised): 46 min on 32 vCPUs (Intel Xeon).", "Together these used 26 vCPU-hours."]}}